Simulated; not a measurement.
{"formula": "BiCrO4", "space_group": "P2/c", "property": "magnetic moments under pressure", "method": {"name": "r²SCAN+U+rVV10 (U = 1 eV on Cr), from cells of slightly less and more volume with the shape and atoms relaxed, at 0 K", "program": "dft", "known_error": "In our tests of r²SCAN on three strongly magnetic metals, the net moment's fall with pressure was within 12% of the measured one in two of them, but three times too small in YFe₂, and in 29 crystals whose d ln m/d ln V was 1 or more, another meta-GGA found no magnetic order in half, and typically differed by a factor of two in the rest."}, "notes": ["The values leave out spin–orbit coupling.", "The remaining notes are on the crystal's structure and ground state.", "r²SCAN+U+rVV10 can choose the wrong magnetic order, or give one to a crystal that really has none."], "caution": "The crystal's structure or ground state is in some doubt; see the notes after the results.", "structure": {"cell": {"a": 5.94, "b": 10.721, "c": 5.922, "beta": 113.45}, "sites": [["Bi", "2e", 0, 0.1063, 0.25], ["Bi", "2f", 0.5, 0.3463, 0.25], ["Cr", "2e", 0, 0.6232, 0.25], ["Cr", "2f", 0.5, 0.8755, 0.25], ["O", "4g", 0.086, 0.2896, 0.0039], ["O", "4g", 0.2251, 0.0381, 0.6587], ["O", "4g", 0.2408, 0.4607, 0.7899], ["O", "4g", 0.4191, 0.2096, 0.4736]], "relaxed_in": "r²SCAN+U+rVV10 (U = 1 eV on Cr)", "starting_structure": "a calculated one from the Alexandria database"}, "values": {"log_moment_slope_with_log_volume": -1.22, "hydrostatic_bulk_modulus_GPa": 71.2}, "ground_state": {"method": "r²SCAN+U+rVV10", "program": "dft", "energy_above_hull_meV_per_atom": 59, "magnetic_order": "ferromagnetic", "kind_of_order_is_decided_in_this_method": false}, "notes_on_the_results": {"notes": ["With 2% less and more volume (steps of 0.02 in ln V), and the shape and atoms relaxed, in the same magnetic order, the pressure changes by +1.50 and −1.35 GPa, which is a bulk modulus of 71.2 GPa. Each 1% of volume changes a by 0.32%, b by 0.50% and c by 0.21%, and the angles too.", "The integral of the spin density's size, which is 0.19 μB per atom, changes by +3.03% when squeezed and by −1.86% when stretched, so d ln m/d ln V is −1.22. The net moment doesn't change.", "The remaining notes are on the crystal's structure and ground state.", "Another structure of this formula, one built by analogy with a form of BiVO₄, in space group I4_1/a, lies 7 meV per atom below the crystal.", "The magnetic order is undecided, since the lowest states are too close to rank with confidence.", "The gap depends on the order: in r²SCAN+U+rVV10 and on the same k-points, another state, with opposed spins and no net moment, has a gap of 0.51 eV.", "The crystal comes out as a metal with its U, which suits insulators: a U favours moments, and an order of charges or orbitals that would open a gap can be missed."]}, "run_times": {"this_property": ["r²SCAN+U+rVV10 relaxation in a fixed cell, 9 runs (24 atoms, 280 k-points, spin-polarised): from 2.3 min (6 steps) to 7.6 min (5 steps) on 16 vCPUs (Intel Xeon), summing to 39 min."]}}